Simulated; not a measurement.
{"material": "amorphous Fe₈₁B₁₃.₅Si₃.₅C₂", "nominal_atomic_percent": {"B": 13.5, "C": 2.0, "Fe": 81.0, "Si": 3.5}, "how_its_cells_were_made": "The learned potential PET-OMat-S 1.0 cooled 4 melts of about 102 atoms (starting temperature 2400 to 2700 K) at 65 to 75 K/ps, with its pressure corrected to DFT's, to 45% of their starting temperature, and then to 300 K in a few ps. VASP, in r²SCAN at one k-point, with collinear spin from a ferromagnetic start, then relaxed each glass's atoms and volume at 0 K. So fast a quench leaves more disorder than a real glass has, and the composition may really crystallise or unmix.", "cell": "Number 4 of 4. One cell's values scatter about the glass's.", "atoms_in_the_cell": {"B": 14, "C": 2, "Fe": 83, "Si": 3}, "structure": {"method": "A learned potential's quench, relaxed in r²SCAN by VASP.", "cubic_cell_side_angstrom": 10.382, "positions_angstrom": {"B": [[7.01, 9.67, 3.43], [3.29, 5.69, 8.61], [7.21, 4.62, 7.29], [0.71, 7.3, 8.05], [7.94, 6.11, 0.2], [9.97, 1.84, 7.14], [1.6, 8.57, 0.33], [9.08, 1.31, 2.25], [9.58, 7.97, 7.59], [2.48, 1.56, 8.95], [9.5, 4.34, 3.61], [0.73, 5.23, 0.32], [7.11, 4.7, 0.93], [4.06, 9.28, 2.61]], "C": [[2.04, 1.52, 4.07], [1.57, 7.27, 2.92]], "Fe": [[9.13, 3.71, 7.65], [1.52, 2.77, 7.44], [0.98, 9.08, 6.57], [5.38, 5.17, 8.31], [3.53, 3.44, 1.92], [10.02, 1.16, 0.35], [5.68, 2.17, 1.72], [0.58, 5.79, 3.63], [10.32, 8.78, 9.42], [0.46, 7.22, 1.38], [8.92, 5.93, 7.11], [3.73, 4.78, 4.04], [6.69, 0.31, 7.77], [4.3, 10.26, 8.73], [10.01, 9.53, 1.52], [7.59, 3.88, 2.87], [0.73, 0.87, 2.77], [6.0, 8.57, 2.02], [1.6, 2.51, 0.86], [8.21, 1.67, 6.1], [2.66, 0.62, 6.98], [4.76, 0.01, 0.99], [0.62, 0.67, 8.54], [1.44, 3.33, 3.6], [7.98, 2.65, 0.71], [7.51, 0.07, 1.57], [3.83, 1.9, 0.04], [3.22, 2.53, 5.29], [4.27, 2.32, 8.0], [5.23, 1.15, 5.88], [9.29, 5.43, 1.64], [1.87, 6.72, 9.73], [8.31, 10.09, 9.67], [6.68, 2.76, 7.83], [6.61, 7.68, 4.4], [2.02, 0.17, 0.2], [6.73, 6.35, 6.41], [2.64, 10.11, 4.6], [7.73, 4.56, 9.33], [3.93, 5.65, 0.2], [2.22, 5.47, 1.85], [7.3, 1.55, 3.66], [6.08, 5.37, 4.25], [1.95, 5.05, 5.47], [7.64, 7.62, 8.52], [5.98, 6.7, 0.13], [8.68, 8.17, 5.72], [2.46, 7.44, 4.65], [5.24, 0.46, 3.42], [7.81, 3.93, 5.39], [8.6, 6.07, 4.42], [2.46, 6.86, 7.17], [8.2, 8.04, 0.59], [4.44, 6.55, 5.75], [3.14, 1.11, 2.48], [0.97, 5.11, 8.02], [10.12, 3.61, 9.85], [5.5, 3.68, 10.17], [9.68, 6.29, 9.49], [5.94, 8.58, 6.93], [10.04, 3.2, 1.92], [3.75, 8.22, 0.53], [3.36, 4.37, 7.09], [6.24, 1.28, 9.87], [4.46, 6.95, 2.83], [9.44, 2.36, 4.07], [7.11, 6.37, 2.27], [0.31, 6.78, 5.92], [0.64, 1.18, 5.49], [9.08, 10.33, 4.02], [5.42, 3.93, 6.11], [9.11, 10.07, 7.2], [2.1, 8.99, 2.28], [2.59, 3.9, 9.53], [7.08, 9.98, 5.42], [5.35, 4.78, 2.04], [4.49, 7.48, 8.57], [4.71, 8.87, 4.57], [10.27, 4.0, 5.65], [8.57, 8.18, 2.98], [2.27, 8.92, 8.69], [0.39, 8.67, 4.06], [8.66, 1.78, 8.77]], "Si": [[3.54, 8.84, 6.61], [5.36, 2.98, 3.93], [6.1, 9.06, 9.87]]}}, "density": {"method": "The volume that VASP's r²SCAN gave after the learned potential's quench.", "known_error": "Against 31 measured amorphous metals it was 3% high on average, and its root-mean-square error in a change was 9%.", "g_per_cm3": 7.26}}